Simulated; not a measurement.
{"formula": "ThAm2O6", "space_group": "P-3m1", "property": "relaxed structure and formation energy", "method": {"name": "r²SCAN", "program": "dft", "known_error": "On compounds of Pa to Cm in our tests, with or without rVV10, it missed over 50 measured formation enthalpies by 0.07 to 0.08 eV per atom and 147 volumes by 2.2% on average."}, "notes": ["DFT took every step of the relaxation. No distortion of lower symmetry was looked for, except any that an order of spins or orbitals brings, so the crystal may be unstable against one.", "The values with spin–orbit coupling rest on a further run, with no atom moved and the spins started along c. All the others leave it out. With Pa to Cm we haven't tested the coupling's effect on the formation energy against measurement, and it can differ much between functionals and between programs.", "The hull is built from a list of measured and predicted phases of these elements, in the same method. Most of those were relaxed by a learned potential and then loosely by DFT, which in a few left the potential's cell as it was.", "In our tests the cohesive energies of Th to Cm missed by up to 1 eV per atom.", "The density takes Am's mass number as 243.", "The states at the Fermi level are averaged over about 0.1 eV.", "A label such as O1 counts that element's sites, in the structure's order.", "The formation energy is relative to fcc Th, distorted double hcp Am (antiferromagnetic in r²SCAN, unlike the real metal) and O₂ molecules.", "Nearly all the compounds of Am from which the hull is built are copies of like elements' compounds, so a missing competing phase is likelier than usual.", "A partly filled 5f shell has several states in r²SCAN, and a calculation can end in one that is up to 0.1 eV per atom above the lowest, with another gap and another ranking of the magnetic orders. In our tests against measurement, r²SCAN bound trivalent americium too weakly, by about 0.8 eV for each Am atom, and tetravalent by 0.4. So it can make americium divalent where it really isn't.", "The moments on americium are the spins alone, without the orbital moment, which opposes the spin and is usually as large or larger. The real moments on americium, and their order, may be quite different, or they may vanish.", "r²SCAN can give a metal moments that are too large, or that the real one lacks, and can choose the wrong order."], "caution": "Some of these results are doubtful; see the notes after them.", "structure": {"cell": {"a": 3.859, "c": 9.482}, "sites": [["Th", "1a", 0, 0, 0], ["Am", "2d", "1/3", "2/3", 0.3381], ["O", "2c", 0, 0, 0.259], ["O", "2d", "1/3", "2/3", 0.0887], ["O", "2d", "1/3", "2/3", 0.581]], "relaxed_in": "r²SCAN", "before_relaxation": {"source": "a guess, made by putting other elements into another crystal's structure, with its cell estimated from like compounds, by learned potentials and a fit to DFT's volumes", "space_group": "P-3m1", "cell": {"a": 3.876, "c": 9.467}, "sites": [["Th", "1a", 0, 0, 0], ["Am", "2d", "1/3", "2/3", 0.3387], ["O", "2c", 0, 0, 0.2597], ["O", "2d", "1/3", "2/3", 0.0887], ["O", "2d", "1/3", "2/3", 0.5806]]}}, "values": {"formation_energy_eV_per_atom": -3.432, "energy_above_hull_meV_per_atom": 27, "cohesive_energy_eV_per_atom": 6.49, "band_gap_eV": 0.0, "states_at_fermi_level_per_eV_per_atom": 0.57, "unenhanced_sommerfeld_coefficient_mJ_per_K2_per_mol_of_atoms": 1.34, "density_g_per_cm3": 11.06, "volume_Å3_per_atom": 13.59, "magnetic_order": "ferromagnetic", "kind_of_order_is_decided_in_this_method": false, "net_moment_μB_per_formula_unit": 10.0, "formation_energy_with_spin_orbit_eV_per_atom": -3.512, "band_gap_with_spin_orbit_eV": 0.0, "states_at_fermi_level_with_spin_orbit_per_eV_per_atom": 0.68, "dimensions_of_bonding": 3, "is_polar": false, "nearest_neighbours_Å": {"Am–O": 2.3, "Th–O": 2.38}, "neighbours": {"Th": "8 O (6 at 2.38 and 2 at 2.46 Å) [ThO₈ cube]", "Am": "8 O (1 at 2.30, 3 at 2.35 and 4 at 2.36 Å) [AmO₈ cube]", "O1": "3 Am at 2.35 Å and 1 Th at 2.46 Å", "O2": "1 Am at 2.36 Å and 3 Th at 2.38 Å", "O3": "4 Am (1 at 2.30 and 3 at 2.36 Å)"}, "shortest_distances_of_other_pairs_Å": {"Am–Am": 3.79, "Th–Th": 3.86, "Th–Am": 3.9}, "lowest_mixture_of_other_formulas": [{"formula": "AmO2", "space_group": "Fm-3m", "share_of_atoms": 0.667, "formation_energy_eV_per_atom": -3.092}, {"formula": "ThO2", "space_group": "Fm-3m", "share_of_atoms": 0.333, "formation_energy_eV_per_atom": -4.194, "structure_is_from": "the Materials Project"}], "energy_above_that_mixture_meV_per_atom": 27}, "notes_on_the_results": {"notes": ["Through its 8 O, Th shares edges with 6 Th and 6 Am. Through its 8 O, Am shares edges with 3 Th and 9 Am.", "Another structure of this formula, one built by analogy with a form of Ce₂ThO₆, in space group Immm, lies 9 meV per atom above the crystal.", "The relaxed crystal is itself among the listed phases, one built by analogy with a form of Ce₂ThO₆.", "Thorium and americium have no stable isotopes, so this crystal is radioactive.", "The magnetic order is undecided, since the lowest states are too close to rank with confidence.", "r²SCAN puts the filled 5f levels of americium too high and the empty ones too low, which can close a gap, and then makes its magnetic order unreliable. Such salts are usually insulators, so the real crystal may well have a gap."]}, "run_times": {"relaxation_and_ground_state": ["r²SCAN single point, 10 runs (spin-polarised): from 22 s to 82 s (both of those: 9 atoms, 144 k-points, light settings) on 4 vCPUs (Intel Xeon), summing to 6.4 min.", "r²SCAN single point, 9 runs (spin-polarised): from 12 s (18 atoms, 72 k-points, light settings) to 5.5 min (36 atoms, 384 k-points) on 16 vCPUs (Intel Xeon), summing to 10 min.", "r²SCAN relaxation, 2 runs (spin-polarised): 45 s (9 atoms, 400 k-points, 6 steps) and 21 min (36 atoms, 96 k-points, 13 steps) on 16 vCPUs (Intel Xeon).", "r²SCAN single point with band energies, 3 runs (9 atoms, 1,536 k-points, spin-polarised): from 29 s (bands at 69 k-points) to 60 s (bands at 235 k-points) on 16 vCPUs (Intel Xeon), summing to 2.1 min.", "r²SCAN single point with density of states (9 atoms, 144 k-points, 1,152-point k-mesh for the density of states, spin-polarised): 20 s on 16 vCPUs (Intel Xeon).", "r²SCAN+SOC single point with density of states (9 atoms, 144 k-points, 1,152-point k-mesh for the density of states): 82 s on 16 vCPUs (Intel Xeon).", "Together these used 10 vCPU-hours."]}}